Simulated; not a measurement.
{"film": "amorphous In–Ga–Zn oxide (In:Ga:Zn = 5:1:6)", "defect": "one F in place of an O", "series": "F atoms in place of O in amorphous In–Ga–Zn oxide (In:Ga:Zn = 5:1:6), from site to site", "method": "Plane-wave PAW DFT in our DFT code, at the one k-point (¼, ¼, ¼) and at the film's own fixed lattice. r²SCAN found the structures, with the middle of a smooth cutoff at 330 eV in the searches and then at 540 eV. HSE06, DD-PBE0 and HISS are single points at those structures, at 510 eV. DD-PBE0 has 1/ε∞ = 0.256 of exact exchange, by the film's calculated ε∞, and HISS is a double range-separated hybrid. An even number of electrons was relaxed without spin, and then tested for a lower magnetic state in r²SCAN, but not in the hybrids. \"HSE06, relaxed\" is no single point, but has each structure converged again in HSE06. At each charge DFT relaxed starting structures about the site. Where a first round of those gave a form of the wanted sort, with an even number of electrons, a learned potential proposed more. The lowest form of that sort was taken, which needn't be the lowest in the cell. Where hops were searched, it then settled, step by step, into any lower minimum that it reaches with its charge kept, either over less than 0.2 eV or, if that minimum is no hop away, by a way no higher than its lowest hop. The film wasn't annealed about it. At +1 it's the ion F⁻ at the chosen O's site, or within 2.5 Å of it. At −1, r²SCAN searched for a form that traps two further electrons on metals, of which one lies within 4.2 Å of that site or of the ion. Where there is none, or the level (+1/−1) lies over the conduction edge, it's a shallow donor as far as this search shows, and any such trap is at most metastable. Its starts had the ion at or beside its site, so that form and level are for an ion that has had no time to diffuse away. Parting into a neutral vacancy and a distant ion is often lower, and is estimated apart, where both were calculated. That adds the vacancy's formation energy to that of the added ion that is its cell's lowest in r²SCAN, with no interaction or barrier. Charge 0 wasn't searched, since all three traps of one electron that we tested gave it to the band in a larger cell. A formation energy has the Fermi level at the same method's conduction edge, counts F from ½F₂ and O from ½O₂ at rest, and has Kumagai and Oba's correction for a charge's images. A level (q/q′) is the Fermi level at which those charges' lowest forms tie. Unless they say otherwise, levels are counted from the same method's conduction edge in the perfect cell, with its atoms at rest, so a positive one is in the band. The valence edge is that cell's highest filled level, and a level under it means that the holes would rather be in the band. Two charges' forms may lie at different places, and what is calculated from both then includes the energy of that move. The edges are from a 2×2×2 mesh through Γ. Electrons that spread over more than a quarter of the atoms are the band's, and give no value. Atoms' charges and spins, lengths and harmonic wavenumbers are r²SCAN's, the last with all but the defect's own atoms held. A free energy adds the ideal gases, those atoms' modes and an O₂'s spin states, less the chosen O's three modes for each O of the film that those atoms include or replace, and no other change in the film's vibrations or edges. To see whether the glass itself had relaxed, each of r²SCAN's forms was undone and relaxed, which can miss a gain. A form one hop away wasn't, and may include one. It's the end of a hop that was recorded, and others may end lower. In, Ga and Zn count as bonded to O, F or N within 2.65, 2.35 and 2.5 Å, and to Cl within 0.35 more. Two anions are bonded within 2.1 Å, or 2.3 with Cl. A metal's count of O leaves out an added O₂. Its bond to O is broken or made if it passes that length by 0.15 Å on both sides. Coordinates are in Å from the middle of the defect's anions, or from the O that has most of a lone hole, as are a form's distances to the chosen site and to other forms. The film's change leaves out any atom that is added or taken out, with its bonds.", "film's_making": "The film is modelled by 7 cubic, periodic and stoichiometric cells of 162 atoms, with no surface and no hydrogen of their own. A learned potential cooled each from a melt, at 10 K/ps from 1,900 to 700 K, at no pressure. 1 more of this film's cells was dropped for beginning to crystallise. r²SCAN relaxed the cells to zero pressure, though a cube keeps a shear stress of about 1 GPa, and aged them: it put a vacancy (neutral, and +2) or a proton at each O, or a hydride beside each metal atom, relaxed, undid that and relaxed again, and kept any form that was over 0.04 eV lower with no O–O or metal–metal bond. A wider search can still find lower ones. A sputtered or ALD film isn't made so, and its structure may differ.", "known_errors": "At 30 sites of ten such defects in three compositions, r²SCAN's search was repeated with up to twice the starts and other random shakes. Of their 55 forms, 51 kept their energy within 0.05 eV. The other four differed by 0.3 to 0.5 eV (20 to 35% of r²SCAN's mean gap), two each way, so a search can miss a lower form. The two that fell were among the five traps beside F or Cl, so the level (+1/−1) may well be too high, there by 0.15 eV. In cells four times as large, relaxed again in r²SCAN at the lower cutoff and with no new search, 55 formation energies moved by 0.13 eV, and 39 levels by 0.12 (root mean squares; both about 9% of that gap). Those of charged added O, of two holes and of two trapped electrons moved by up to 0.5. At the same structures, 16 r²SCAN levels differed in VASP by 0.04 eV, and 47 formation energies by 0.08 (root mean squares; 3 and 6% of that gap). From each method's conduction edge, 27 two-electron levels of added O, and of N, F or Cl in an O's place, lay on average 0.60 eV higher in r²SCAN than in the RPA with G₀W₀'s edge, and 0.42 higher in HSE06 (20 and 14% of G₀W₀'s gap). DD-PBE0's and HISS's differed from the RPA's by 2 and 4% of it (root mean squares).", "lab_check": "No energy or level of this defect in an amorphous film was compared with a measurement, so those and their trends with composition are unchecked. In crystals, the enthalpies of making ZnF₂ and GaF₃ from their metals' oxides and F₂, with O₂ given off, were compared with measured ones, at 298 K and with r²SCAN's harmonic modes. HSE06's were 2.5% off (0.05 eV for each F; a root mean square), within our bar of 0.2 eV, r²SCAN's and DD-PBE0's 3%, and HISS's 6%. In crystalline In₂O₃ and ZnO, r²SCAN's search found no form that traps further electrons. That agrees with measured films of In₂O₃ and (Mg,Zn)O, in which F is a shallow donor, though most of their F gives no carrier. HSE06's gap of amorphous InGaZnO₄ is 21% under measured ones, and DD-PBE0's and HISS's are 8 to 9% over.", "cell": {"atoms": "In30 Ga6 Zn36 O90", "side_Å": 12.78, "film's_density_g/cm³": 6.14}, "site": "cell 3, site 73 (GaZn3), an O that was chosen at random, apart from its cell's others", "that_O_in_the_perfect_film": {"its_metals_(and_how_many_O_each_has)": "Ga at 1.87 Å (4 O), Zn at 2.02 Å (4 O), Zn at 2.10 Å (4 O), Zn at 2.14 Å (4 O)", "Bader_charge_e": -1.31, "electron's_potential_energy_over_the_mean_at_O_eV": 0.05, "atoms_within_3.5_Å_of_it_xyz": "O 0.00 0.00 0.00; Ga 1.64 -0.62 -0.66; Zn 0.13 1.95 -0.51; Zn -0.73 -1.97 0.01; Zn -1.07 0.55 1.77; O -1.19 2.26 0.86; O 1.02 -2.39 -0.76; O 2.86 -0.18 0.72; O -2.24 -1.77 -1.19; O 1.94 2.51 -0.30; O -3.07 0.40 1.40; O -0.36 -0.62 -3.34; O -1.58 -2.61 1.60"}, "cell's_gap_eV": {"r²SCAN": 0.97, "HSE06": 2.08, "DD-PBE0": 2.82, "HISS": 2.95, "HSE06, relaxed": 2.13}, "calculated_static_permittivity_in_the_correction": 13.6, "charges": [{"charge": "+1", "starting_structures": "26", "it_is": "a fluoride ion", "its_anions": [{"atom": "F", "its_metals_(and_how_many_O_each_has)": "Zn at 2.07 Å (3 O), In at 2.28 Å (5 O), In at 2.32 Å (5 O)", "Bader_charge_e": -0.8}], "from_the_chosen_site_Å": 2.18, "film's_change": {"furthest_move": "Ga by 1.00 Å", "move_over_0.5_Å": "1 Ga, 2 Zn, 2 In and 4 O", "bonds_broken": "4 In–O and 1 Zn–O", "bonds_made": "3 In–O, 1 Ga–O and 3 Zn–O"}, "atoms_within_3.5_Å_xyz": "F 0.00 0.00 0.00; Zn 1.47 1.27 0.72; In -1.96 -0.96 0.66; In 0.32 0.46 -2.25; O 1.12 2.17 -1.07; O 0.44 1.35 2.34; O -0.82 -2.66 0.27; O 1.14 -1.47 -2.12; O -2.18 -0.99 -1.61; Zn -0.40 -2.50 -1.73; O -2.98 0.91 0.46; O -1.40 1.87 -2.19; O -1.71 -0.30 2.69; Zn 0.73 -2.91 1.41; In -1.97 1.81 2.04", "its_own_atoms'_wavenumbers_cm⁻¹": [337, 269, 168], "formation_energy_eV": {"r²SCAN": -1.79, "HSE06": -1.59, "DD-PBE0": -1.28, "HISS": -1.35, "HSE06, relaxed": -1.54}, "of_which_the_images'_correction_in_r²SCAN_eV": 0.05, "to_add_for_a_free_energy_eV": {"against": "1 bar of F₂ and 0.2 bar of O₂"}}, {"charge": "−1", "starting_structures": "46, of which 28 shared their charge with a band, or had no bond to hold it", "it_is": "a fluoride ion, with two electrons trapped near it", "its_anions": [{"atom": "F", "its_metals_(and_how_many_O_each_has)": "Zn at 1.99 Å (3 O), Zn at 2.03 Å (3 O)", "Bader_charge_e": -0.81}], "trapped_electrons": {"of_the_highest_filled_level": "Ga with 3 O has 19% (and gains 0.61 e), Zn with 3 O has 19% (and gains 0.42 e)", "closest_of_those_metals": "Ga–Zn at 2.46 Å, against 2.98 in the perfect film"}, "from_the_chosen_site_Å": 1.45, "film's_change": {"furthest_move": "O by 0.99 Å", "move_over_0.5_Å": "2 O and 1 In", "bonds_broken": "3 In–O", "bonds_made": "2 In–O and 1 Zn–O"}, "atoms_within_3.5_Å_xyz": "F 0.00 0.00 0.00; Zn -1.19 1.41 0.74; Zn -0.63 -1.60 -1.08; O -1.79 -1.98 0.44; O -0.87 0.65 2.50; In -0.74 -1.56 2.14; Ga 1.59 0.24 -2.30; O 1.04 -1.58 -2.11; Zn 0.26 2.27 -1.90; O 2.82 0.62 -0.80; O 1.27 -1.23 2.48; O -1.02 2.82 -0.56; O 1.68 2.33 1.54; In 1.25 0.84 2.89; O -2.11 -1.04 -2.33; O -3.11 1.20 0.23", "its_own_atoms'_wavenumbers_cm⁻¹": [385, 255, 155], "trapped_electrons'_Kohn–Sham_level_from_the_conduction_edge_eV": {"r²SCAN": -0.08, "HSE06": -0.6, "DD-PBE0": -1.28, "HISS": -1.04, "HSE06, relaxed": -0.62}, "formation_energy_eV": {"r²SCAN": 0.07, "HSE06": 0.08, "DD-PBE0": -0.23, "HISS": 0.01, "HSE06, relaxed": 0.04}, "of_which_the_images'_correction_in_r²SCAN_eV": 0.05, "to_add_for_a_free_energy_eV": {"against": "1 bar of F₂ and 0.2 bar of O₂"}}], "between_the_charges'_forms_in_r²SCAN_Å": {"+1 and −1": 3.3}, "levels_from_the_conduction_edge_eV": {"(+1/−1)": {"r²SCAN": 0.93, "HSE06": 0.83, "DD-PBE0": 0.52, "HISS": 0.68, "HSE06, relaxed": 0.79}}, "stablest_of_these_charges_at_the_conduction_edge,_before_any_hop": {"r²SCAN": "+1", "HSE06": "+1", "DD-PBE0": "+1", "HISS": "+1", "HSE06, relaxed": "+1"}, "those_methods_agree_on_it": true, "notes": ["At charge +1, this is the form into which it settled while its hops were searched, 0.14 eV under the first search's lowest in r²SCAN. ", "At charge +1, the film doesn't go back once the defect is undone, but in r²SCAN stays 0.18 eV over where it began.", "At charge −1, in r²SCAN, the highest filled level lies over the conduction edge or within 0.3 eV of it, so in a larger cell the band may take its electrons.", "In r²SCAN, HSE06, DD-PBE0, HISS and relaxed HSE06 it's a shallow donor here, unless the ion can leave its site behind, and this form at −1 is at most metastable."], "note_on_the_runs": "A run of rough relaxations has up to four, with the time of all and the steps of the longest.", "run_times": ["rough r²SCAN relaxations of a search, in our DFT code, 43 runs (162 atoms): 91 to 2,574 s each on 4 vCPUs (AMD EPYC, Intel Xeon).", "relaxations with a learned potential, and not DFT (162 atoms): 6 s on one shared H100.", "r²SCAN relaxation and single point, in our DFT code, 5 runs (162 atoms): 165 to 667 s each on 8 vCPUs (AMD EPYC, Intel Xeon).", "single points in HSE06, DD-PBE0, HISS, with the search for lower states, in our DFT code, 3 runs (162 atoms): 43 to 65 s each on one H100.", "HSE06 relaxation and single point, in our DFT code, 3 runs (162 atoms): 28 to 43 s each on one H100.", "r²SCAN force constants by finite differences, in our DFT code, 4 runs (162 atoms): 191 to 255 s each on 8 vCPUs (AMD EPYC, Intel Xeon).", "the molecule F₂ in each method, with its modes, in our DFT code (2 atoms): 209 s on 8 vCPUs (AMD EPYC 9755).", "the molecule O₂ in each method, in our DFT code (2 atoms): 66 s on one H200.", "rough r²SCAN relaxations of a search, in our DFT code (162 atoms): 49 s on 8 vCPUs (AMD EPYC).", "r²SCAN relaxation and single point, in our DFT code (162 atoms): 16 s on one H200.", "single points in HSE06, DD-PBE0, HISS, with the search for lower states, in our DFT code (162 atoms): 36 s on one H200.", "HSE06 relaxation and single point, in our DFT code (162 atoms): 24 s on one H200.", "single points in r²SCAN, HSE06, DD-PBE0, HISS, with the search for lower states, in our DFT code (162 atoms): 139 s on one H200.", "single points in HSE06, with the search for lower states, in our DFT code (162 atoms): 37 s on one H200."]}